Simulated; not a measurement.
{"material": "amorphous Y₂O₃ on Ge", "family": "amorphous insulators on silicon, germanium and other cubic channels", "design": {"channel": "Ge", "host": "Y", "guest": null, "share": 0.3, "nitrogen": 0}, "what": "one periodic stack of amorphous Y₂O₃ and Ge(001), with two interfaces", "formula": "Y48Ge88O88", "method": "A stack is periodic, with two abrupt interfaces on Ge(001), and has no native oxide, interlayer, hydrogen or fixed charge. The insulator has just enough extra anions to take the electrons of the faces' cut bonds. The insulator was melted and quenched between the faces by the learned potential PET-MAD, with every mass set to 25 u, under restraints that keep the channel whole, its back bonds free of anions, the anions apart and the film unpolarised. Then r²SCAN relaxed it for up to about eight steps at one k-point, with the channel's inner planes held, and lined up the two sides by the potentials at their atoms. The insulator's edges are medians over 6 cells of the glass alone, which PET-MAD quenched and r²SCAN relaxed. They are from PBE0 with 1/ε∞ of exact exchange, in one snapshot of PET-MAD's zero-point and 300 K vibrations. The channel's edges are HSE06's at r²SCAN's lattice, with the valence edge raised as spin–orbit coupling raises r²SCAN's. The code is our DFT code, but for the channel's lattice and spin–orbit shift and the glass's ε∞, which are VASP's.", "check_against_measurements": {"summary": "This method failed its check, against internal photoemission from one group on 12 channels and photoemission from seven groups on silicon. Between channels, a change in the insulator's conduction edge over the channel's valence edge was 0.68 eV off (root mean square), where 0.5 was allowed and predicting no change gives 0.70. A change of insulator was 0.69 eV off for electrons, against 0.64, and 0.87 for holes, against 0.92. Without silica, both were about twice as far off as predicting no change. Against internal photoemission, the conduction edges of insulators other than silica lay 0.5 eV too low on silicon, on average, and 0.5 eV too high on germanium. Barriers for holes were 0.7 eV too high on average, and Al₂O₃'s and HfO₂'s on silicon 0.9 to 2.3 eV too high. Nine of the alloy channels weren't compared, SiGe among them. The channel's gap, which the barrier for electrons subtracts, is unchecked, as are the density, the permittivity and the bonds.", "properties": {}}, "caveats": ["The potential feels no long-range field, and it sets where the ions near the interface end up, and so the interface's dipole. Melting eight pairs again in r²SCAN moved their mean barriers by up to 0.7 eV, and the standard errors leave that out.", "A stack has a gap if r²SCAN gives it over 0.3 eV at its one k-point. The others are averaged in, and the mean is unsound if they are the majority.", "By our own rule, a cell is partly crystallised if its cations' strongest Bragg peak is over half a perfect crystal's. Glassy ones have 0.15 to 0.4 of it, and some lie between.", "The hybrid's gaps of these glasses can miss those of real films by about 2 eV either way. Silica's is 9.9 eV against a measured 8.9 (Afanas'ev and Stesmans, 2000)."], "this_stack": {"electron_barrier_ev": 2.288, "hole_barrier_ev": 2.558, "r2scan_gap_at_one_k_point_ev": 0.849}, "mean_of_all_stacks": {"electron_barrier_ev": 2.409, "hole_barrier_ev": 2.436, "percent_with_a_gap": 90.0}, "partly_crystallised": false, "strongest_bragg_peak_of_the_cations": 0.363, "mean_atom_of_the_channel_faces": {"bonds_to_insulator_anions": 2.062, "bonds_to_insulator_cations": 0.0, "bonds_along_the_face": 0.0, "share_with_under_four_bonds": 0.0}, "largest_force_left_ev_angstrom": 0.032, "quench_ps": 13.8, "structure_from_learned_potential": {"lattice_angstrom": [[11.361, 0.0, 0.0], [0.0, 11.361, 0.0], [0.0, 0.0, 32.449]], "sites_fractional": [["Ge", 0.9923, 0.9681, 0.4523], ["Ge", 0.2666, 0.3045, 0.4457], ["Ge", 0.961, 0.4934, 0.4301], ["Ge", 0.2726, 0.7385, 0.4455], ["Ge", 0.4693, 0.9671, 0.4409], ["Ge", 0.7609, 0.2676, 0.4351], ["Ge", 0.5079, 0.4765, 0.4316], ["Ge", 0.7606, 0.7628, 0.4354], ["Ge", 0.1247, 0.3853, 0.3949], ["Ge", 0.3604, 0.129, 0.403], ["Ge", 0.1297, 0.8628, 0.4026], ["Ge", 0.3849, 0.6229, 0.3946], ["Ge", 0.6284, 0.3608, 0.3866], ["Ge", 0.8884, 0.1194, 0.4017], ["Ge", 0.6179, 0.8765, 0.3949], ["Ge", 0.8626, 0.6315, 0.3868], ["Ge", 0.0029, 0.2479, 0.353], ["Ge", 0.2444, 0.9986, 0.3553], ["Ge", 0.0048, 0.7537, 0.3511], ["Ge", 0.2522, 0.5054, 0.3507], ["Ge", 0.4896, 0.2375, 0.3511], ["Ge", 0.7531, 0.0036, 0.3538], ["Ge", 0.5015, 0.7497, 0.35], ["Ge", 0.7444, 0.4979, 0.3468], ["Ge", 0.125, 0.125, 0.3064], ["Ge", 0.375, 0.375, 0.3064], ["Ge", 0.125, 0.625, 0.3064], ["Ge", 0.375, 0.875, 0.3064], ["Ge", 0.625, 0.125, 0.3064], ["Ge", 0.875, 0.375, 0.3064], ["Ge", 0.625, 0.625, 0.3064], ["Ge", 0.875, 0.875, 0.3064], ["Ge", 0.0, 0.0, 0.2626], ["Ge", 0.25, 0.25, 0.2626], ["Ge", 0.0, 0.5, 0.2626], ["Ge", 0.25, 0.75, 0.2626], ["Ge", 0.5, 0.0, 0.2626], ["Ge", 0.75, 0.25, 0.2626], ["Ge", 0.5, 0.5, 0.2626], ["Ge", 0.75, 0.75, 0.2626], ["Ge", 0.125, 0.375, 0.2188], ["Ge", 0.375, 0.125, 0.2188], ["Ge", 0.125, 0.875, 0.2188], ["Ge", 0.375, 0.625, 0.2188], ["Ge", 0.625, 0.375, 0.2188], ["Ge", 0.875, 0.125, 0.2188], ["Ge", 0.625, 0.875, 0.2188], ["Ge", 0.875, 0.625, 0.2188], ["Ge", 0.0, 0.25, 0.1751], ["Ge", 0.25, 0.0, 0.1751], ["Ge", 0.0, 0.75, 0.1751], ["Ge", 0.25, 0.5, 0.1751], ["Ge", 0.5, 0.25, 0.1751], ["Ge", 0.75, 0.0, 0.1751], ["Ge", 0.5, 0.75, 0.1751], ["Ge", 0.75, 0.5, 0.1751], ["Ge", 0.125, 0.125, 0.1313], ["Ge", 0.375, 0.375, 0.1313], ["Ge", 0.125, 0.625, 0.1313], ["Ge", 0.375, 0.875, 0.1313], ["Ge", 0.625, 0.125, 0.1313], ["Ge", 0.875, 0.375, 0.1313], ["Ge", 0.625, 0.625, 0.1313], ["Ge", 0.875, 0.875, 0.1313], ["Ge", 0.0003, 0.0056, 0.0893], ["Ge", 0.2525, 0.2464, 0.0871], ["Ge", 0.9939, 0.5089, 0.0859], ["Ge", 0.2492, 0.7502, 0.0879], ["Ge", 0.5006, 0.0066, 0.087], ["Ge", 0.741, 0.2582, 0.0856], ["Ge", 0.5078, 0.4957, 0.0862], ["Ge", 0.7477, 0.7531, 0.0843], ["Ge", 0.13, 0.3826, 0.0477], ["Ge", 0.3866, 0.134, 0.0407], ["Ge", 0.1265, 0.8835, 0.0469], ["Ge", 0.3894, 0.6342, 0.0469], ["Ge", 0.6377, 0.3928, 0.0344], ["Ge", 0.8774, 0.1348, 0.0475], ["Ge", 0.6297, 0.894, 0.0418], ["Ge", 0.8719, 0.633, 0.0364], ["Ge", 0.9936, 0.2702, 0.0048], ["Ge", 0.2805, 0.9761, 0.0036], ["Ge", 0.9815, 0.7986, 0.9988], ["Ge", 0.2647, 0.5036, 0.0074], ["Ge", 0.4788, 0.2843, 0.9901], ["Ge", 0.7713, 0.0122, 0.999], ["Ge", 0.4986, 0.771, 0.0009], ["Ge", 0.7879, 0.5021, 0.9772], ["O", 0.0181, 0.9563, 0.5071], ["O", 0.9732, 0.5763, 0.476], ["O", 0.7153, 0.2873, 0.866], ["O", 0.6949, 0.4332, 0.9383], ["O", 0.7109, 0.8732, 0.847], ["O", 0.2349, 0.6489, 0.4866], ["Y", 0.8495, 0.7557, 0.6913], ["O", 0.0957, 0.1887, 0.5659], ["O", 0.9378, 0.3901, 0.8905], ["O", 0.1495, 0.4192, 0.8146], ["O", 0.8689, 0.9002, 0.9778], ["Y", 0.5287, 0.5571, 0.9196], ["O", 0.5919, 0.5171, 0.4748], ["O", 0.2932, 0.6673, 0.6436], ["O", 0.152, 0.718, 0.7879], ["O", 0.6495, 0.5054, 0.5625], ["O", 0.7409, 0.4888, 0.8036], ["O", 0.2257, 0.0391, 0.9586], ["O", 0.7298, 0.1838, 0.5658], ["Y", 0.3611, 0.7329, 0.7812], ["O", 0.1735, 0.9775, 0.6264], ["Y", 0.6745, 0.6869, 0.5966], ["O", 0.9048, 0.3823, 0.9766], ["O", 0.7437, 0.2519, 0.7228], ["O", 0.4784, 0.6924, 0.5576], ["O", 0.915, 0.8408, 0.8012], ["O", 0.1781, 0.3862, 0.9057], ["O", 0.7253, 0.0838, 0.7979], ["O", 0.4596, 0.4313, 0.8704], ["Y", 0.1953, 0.3358, 0.6723], ["Y", 0.769, 0.7154, 0.7948], ["O", 0.7249, 0.8272, 0.7403], ["Y", 0.2757, 0.28, 0.5581], ["O", 0.0466, 0.2005, 0.9598], ["Y", 0.825, 0.2452, 0.9211], ["Y", 0.5658, 0.9576, 0.8111], ["O", 0.9301, 0.8886, 0.8874], ["Y", 0.6288, 0.3449, 0.6038], ["O", 0.3679, 0.9226, 0.7929], ["O", 0.75, 0.8696, 0.5735], ["Y", 0.7856, 0.5193, 0.5102], ["Y", 0.1641, 0.007, 0.5594], ["O", 0.9251, 0.6538, 0.7448], ["O", 0.8632, 0.8732, 0.4555], ["Y", 0.0415, 0.5158, 0.9288], ["O", 0.188, 0.8874, 0.8821], ["Y", 0.2673, 0.0284, 0.8388], ["O", 0.6817, 0.2304, 0.4782], ["Y", 0.7866, 0.4948, 0.8702], ["O", 0.5409, 0.3106, 0.7983], ["Y", 0.4436, 0.5882, 0.6796], ["O", 0.0793, 0.9999, 0.8091], ["Y", 0.2739, 0.6661, 0.5781], ["O", 0.3342, 0.0941, 0.5525], ["O", 0.4616, 0.0766, 0.8503], ["O", 0.1845, 0.9817, 0.7215], ["Y", 0.4482, 0.881, 0.5386], ["O", 0.5804, 0.7079, 0.9609], ["O", 0.2034, 0.4551, 0.7271], ["O", 0.0902, 0.6183, 0.57], ["O", 0.8171, 0.3682, 0.6192], ["O", 0.936, 0.1323, 0.884], ["O", 0.7414, 0.1046, 0.9576], ["Y", 0.7458, 0.0411, 0.7301], ["O", 0.5495, 0.0142, 0.743], ["Y", 0.2752, 0.5117, 0.864], ["O", 0.2932, 0.4813, 0.552], ["Y", 0.2435, 0.7557, 0.9292], ["Y", 0.5568, 0.8545, 0.6996], ["O", 0.0343, 0.4136, 0.6492], ["O", 0.8213, 0.645, 0.6401], ["O", 0.0666, 0.2111, 0.6971], ["Y", 0.0605, 0.2825, 0.8557], ["Y", 0.2476, 0.2338, 0.9386], ["O", 0.2548, 0.1755, 0.7866], ["Y", 0.0472, 0.8618, 0.7546], ["O", 0.3849, 0.7534, 0.7165], ["O", 0.3974, 0.39, 0.4592], ["O", 0.0709, 0.8119, 0.9551], ["O", 0.5397, 0.0097, 0.5801], ["Y", 0.0703, 0.1451, 0.763], ["O", 0.3536, 0.3922, 0.9802], ["Y", 0.9158, 0.2482, 0.5735], ["Y", 0.5442, 0.5156, 0.8044], ["Y", 0.4785, 0.5034, 0.5302], ["O", 0.1834, 0.5853, 0.9713], ["O", 0.9439, 0.2437, 0.7998], ["O", 0.8799, 0.6611, 0.8551], ["Y", 0.7123, 0.0334, 0.6121], ["O", 0.7401, 0.7079, 0.4854], ["O", 0.9373, 0.0237, 0.732], ["Y", 0.8723, 0.0049, 0.8344], ["O", 0.4022, 0.9674, 0.6732], ["Y", 0.7749, 0.7712, 0.8995], ["O", 0.4877, 0.3113, 0.5528], ["O", 0.2748, 0.8475, 0.5579], ["Y", 0.4118, 0.0997, 0.6236], ["O", 0.8939, 0.1325, 0.6352], ["O", 0.4572, 0.2315, 0.9388], ["O", 0.8577, 0.5993, 0.9387], ["Y", 0.8651, 0.8111, 0.5265], ["O", 0.0299, 0.8317, 0.6846], ["O", 0.3686, 0.2461, 0.7139], ["Y", 0.0571, 0.0067, 0.9195], ["O", 0.1915, 0.318, 0.4925], ["O", 0.3754, 0.8519, 0.465], ["O", 0.5813, 0.1834, 0.6444], ["Y", 0.8932, 0.2956, 0.6743], ["Y", 0.5262, 0.2505, 0.8663], ["O", 0.351, 0.5471, 0.8031], ["O", 0.576, 0.7083, 0.6566], ["O", 0.5377, 0.4343, 0.6534], ["Y", 0.1144, 0.5077, 0.5167], ["Y", 0.9432, 0.5364, 0.6043], ["O", 0.9418, 0.4209, 0.5447], ["Y", 0.0447, 0.7741, 0.8498], ["O", 0.3682, 0.8526, 0.9803], ["O", 0.4827, 0.4723, 0.7367], ["O", 0.3702, 0.6435, 0.9021], ["Y", 0.5499, 0.3098, 0.7036], ["O", 0.1843, 0.149, 0.8841], ["O", 0.5534, 0.714, 0.7925], ["O", 0.3015, 0.259, 0.624], ["O", 0.6478, 0.6253, 0.8765], ["O", 0.8403, 0.6473, 0.5558], ["Y", 0.0808, 0.5466, 0.7673], ["Y", 0.0337, 0.0297, 0.6689], ["Y", 0.358, 0.0598, 0.7376], ["Y", 0.3242, 0.3646, 0.7698], ["O", 0.8498, 0.3932, 0.4522], ["O", 0.13, 0.6341, 0.8868], ["Y", 0.5746, 0.1564, 0.5267], ["Y", 0.7471, 0.2835, 0.7944], ["O", 0.7241, 0.9387, 0.6703], ["Y", 0.248, 0.8421, 0.6707], ["O", 0.5334, 0.9993, 0.4888]]}, "structure_after_r2scan": {"lattice_angstrom": [[11.361, 0.0, 0.0], [0.0, 11.361, 0.0], [0.0, 0.0, 32.449]], "sites_fractional": [["Ge", 0.9902, 0.9572, 0.4499], ["Ge", 0.2667, 0.2986, 0.4436], ["Ge", 0.9619, 0.4917, 0.429], ["Ge", 0.2722, 0.7318, 0.4438], ["Ge", 0.4683, 0.9606, 0.4392], ["Ge", 0.762, 0.2627, 0.4343], ["Ge", 0.5082, 0.4702, 0.4302], ["Ge", 0.7579, 0.7571, 0.4341], ["Ge", 0.1257, 0.3835, 0.3943], ["Ge", 0.3605, 0.1238, 0.4026], ["Ge", 0.1297, 0.8565, 0.4015], ["Ge", 0.387, 0.6185, 0.3942], ["Ge", 0.6291, 0.3554, 0.3859], ["Ge", 0.89, 0.1155, 0.402], ["Ge", 0.6173, 0.8729, 0.3938], ["Ge", 0.8624, 0.6282, 0.3861], ["Ge", 0.0018, 0.2463, 0.3526], ["Ge", 0.2433, 0.9961, 0.3542], ["Ge", 0.0029, 0.7518, 0.35], ["Ge", 0.2521, 0.5042, 0.3499], ["Ge", 0.4878, 0.2352, 0.3501], ["Ge", 0.7536, 0.0026, 0.3534], ["Ge", 0.5002, 0.7476, 0.349], ["Ge", 0.7428, 0.4954, 0.3462], ["Ge", 0.125, 0.125, 0.3064], ["Ge", 0.375, 0.375, 0.3064], ["Ge", 0.125, 0.625, 0.3064], ["Ge", 0.375, 0.875, 0.3064], ["Ge", 0.625, 0.125, 0.3064], ["Ge", 0.875, 0.375, 0.3064], ["Ge", 0.625, 0.625, 0.3064], ["Ge", 0.875, 0.875, 0.3064], ["Ge", 0.0, 0.0, 0.2626], ["Ge", 0.25, 0.25, 0.2626], ["Ge", 0.0, 0.5, 0.2626], ["Ge", 0.25, 0.75, 0.2626], ["Ge", 0.5, 0.0, 0.2626], ["Ge", 0.75, 0.25, 0.2626], ["Ge", 0.5, 0.5, 0.2626], ["Ge", 0.75, 0.75, 0.2626], ["Ge", 0.125, 0.375, 0.2188], ["Ge", 0.375, 0.125, 0.2188], ["Ge", 0.125, 0.875, 0.2188], ["Ge", 0.375, 0.625, 0.2188], ["Ge", 0.625, 0.375, 0.2188], ["Ge", 0.875, 0.125, 0.2188], ["Ge", 0.625, 0.875, 0.2188], ["Ge", 0.875, 0.625, 0.2188], ["Ge", 0.0, 0.25, 0.1751], ["Ge", 0.25, 0.0, 0.1751], ["Ge", 0.0, 0.75, 0.1751], ["Ge", 0.25, 0.5, 0.1751], ["Ge", 0.5, 0.25, 0.1751], ["Ge", 0.75, 0.0, 0.1751], ["Ge", 0.5, 0.75, 0.1751], ["Ge", 0.75, 0.5, 0.1751], ["Ge", 0.125, 0.125, 0.1313], ["Ge", 0.375, 0.375, 0.1313], ["Ge", 0.125, 0.625, 0.1313], ["Ge", 0.375, 0.875, 0.1313], ["Ge", 0.625, 0.125, 0.1313], ["Ge", 0.875, 0.375, 0.1313], ["Ge", 0.625, 0.625, 0.1313], ["Ge", 0.875, 0.875, 0.1313], ["Ge", 0.0022, 0.0032, 0.0893], ["Ge", 0.2525, 0.2446, 0.0872], ["Ge", 0.994, 0.5074, 0.0861], ["Ge", 0.2493, 0.7482, 0.0887], ["Ge", 0.5029, 0.0039, 0.0869], ["Ge", 0.7418, 0.2565, 0.0857], ["Ge", 0.5085, 0.4935, 0.0862], ["Ge", 0.7496, 0.75, 0.0843], ["Ge", 0.127, 0.378, 0.0475], ["Ge", 0.3838, 0.1275, 0.0406], ["Ge", 0.1265, 0.8781, 0.0468], ["Ge", 0.384, 0.6275, 0.0475], ["Ge", 0.6353, 0.3873, 0.033], ["Ge", 0.8774, 0.1309, 0.0475], ["Ge", 0.629, 0.8869, 0.0412], ["Ge", 0.8713, 0.6275, 0.0353], ["Ge", 0.9935, 0.2641, 0.0041], ["Ge", 0.2789, 0.9688, 0.0035], ["Ge", 0.9833, 0.7923, 0.9989], ["Ge", 0.2624, 0.4958, 0.0071], ["Ge", 0.4745, 0.2766, 0.9902], ["Ge", 0.7729, 0.0057, 0.9995], ["Ge", 0.4929, 0.7621, 0.0023], ["Ge", 0.7861, 0.4911, 0.9763], ["O", 0.0203, 0.9453, 0.5041], ["O", 0.9718, 0.5713, 0.4756], ["O", 0.7152, 0.2744, 0.865], ["O", 0.6943, 0.4224, 0.9372], ["O", 0.7118, 0.8585, 0.8442], ["O", 0.2335, 0.6419, 0.4848], ["Y", 0.848, 0.7408, 0.6888], ["O", 0.0948, 0.1747, 0.5636], ["O", 0.9371, 0.3785, 0.889], ["O", 0.1464, 0.4046, 0.8125], ["O", 0.8742, 0.8968, 0.9785], ["Y", 0.5271, 0.5466, 0.9179], ["O", 0.5911, 0.5089, 0.4737], ["O", 0.2956, 0.6544, 0.6411], ["O", 0.1541, 0.7056, 0.7867], ["O", 0.6482, 0.492, 0.5609], ["O", 0.7396, 0.4734, 0.8023], ["O", 0.2238, 0.0297, 0.9582], ["O", 0.7288, 0.1704, 0.5643], ["Y", 0.3625, 0.7193, 0.7798], ["O", 0.1751, 0.9649, 0.6247], ["Y", 0.6748, 0.6728, 0.5947], ["O", 0.9032, 0.3728, 0.9756], ["O", 0.7429, 0.2361, 0.7209], ["O", 0.4774, 0.6797, 0.5553], ["O", 0.9153, 0.8278, 0.7998], ["O", 0.1778, 0.3744, 0.9038], ["O", 0.7245, 0.0692, 0.7961], ["O", 0.4596, 0.4202, 0.8687], ["Y", 0.1933, 0.3186, 0.6702], ["Y", 0.7679, 0.7041, 0.7935], ["O", 0.7251, 0.8122, 0.7383], ["Y", 0.2743, 0.2668, 0.5563], ["O", 0.0479, 0.194, 0.9596], ["Y", 0.825, 0.2343, 0.9201], ["Y", 0.5664, 0.9474, 0.81], ["O", 0.9316, 0.8773, 0.8855], ["Y", 0.628, 0.331, 0.6016], ["O", 0.3704, 0.9085, 0.792], ["O", 0.7539, 0.8558, 0.5722], ["Y", 0.7831, 0.5069, 0.5081], ["Y", 0.1644, 0.9941, 0.5573], ["O", 0.9314, 0.6446, 0.7428], ["O", 0.8592, 0.8677, 0.4544], ["Y", 0.0405, 0.505, 0.927], ["O", 0.1881, 0.8755, 0.8816], ["Y", 0.2675, 0.0146, 0.8375], ["O", 0.6847, 0.2329, 0.4787], ["Y", 0.7846, 0.4818, 0.8686], ["O", 0.5418, 0.2944, 0.7976], ["Y", 0.4435, 0.5726, 0.6776], ["O", 0.0808, 0.9826, 0.8079], ["Y", 0.273, 0.6539, 0.5758], ["O", 0.3331, 0.0815, 0.5505], ["O", 0.462, 0.0647, 0.8494], ["O", 0.1834, 0.9651, 0.7198], ["Y", 0.4486, 0.8681, 0.536], ["O", 0.567, 0.6916, 0.9625], ["O", 0.2019, 0.438, 0.7246], ["O", 0.0893, 0.604, 0.5682], ["O", 0.8158, 0.353, 0.6171], ["O", 0.9364, 0.1199, 0.8838], ["O", 0.7412, 0.0954, 0.9576], ["Y", 0.7453, 0.0259, 0.7281], ["O", 0.5496, 0.9997, 0.7412], ["Y", 0.2749, 0.4996, 0.8621], ["O", 0.2919, 0.4694, 0.5498], ["Y", 0.2435, 0.7426, 0.9281], ["Y", 0.5564, 0.839, 0.6979], ["O", 0.0335, 0.3928, 0.6453], ["O", 0.8211, 0.6291, 0.6381], ["O", 0.0647, 0.1953, 0.6956], ["Y", 0.0598, 0.2687, 0.8544], ["Y", 0.2464, 0.2231, 0.9375], ["O", 0.2544, 0.1593, 0.7852], ["Y", 0.0446, 0.8429, 0.7519], ["O", 0.3848, 0.7378, 0.7149], ["O", 0.396, 0.385, 0.4573], ["O", 0.0698, 0.7994, 0.9544], ["O", 0.5393, 0.9961, 0.5775], ["Y", 0.0709, 0.1265, 0.7612], ["O", 0.351, 0.3842, 0.9804], ["Y", 0.9152, 0.2348, 0.5714], ["Y", 0.5427, 0.4983, 0.8011], ["Y", 0.4772, 0.4907, 0.5286], ["O", 0.185, 0.5737, 0.9691], ["O", 0.9421, 0.2188, 0.7996], ["O", 0.8813, 0.6475, 0.8537], ["Y", 0.7115, 0.0188, 0.6101], ["O", 0.7391, 0.6986, 0.4837], ["O", 0.9368, 0.0067, 0.7303], ["Y", 0.8757, 0.9946, 0.832], ["O", 0.4023, 0.952, 0.6714], ["Y", 0.7786, 0.7586, 0.897], ["O", 0.4859, 0.2981, 0.551], ["O", 0.2759, 0.8357, 0.5561], ["Y", 0.4098, 0.0836, 0.6212], ["O", 0.893, 0.1166, 0.633], ["O", 0.456, 0.2247, 0.9388], ["O", 0.8572, 0.5894, 0.9389], ["Y", 0.8669, 0.7963, 0.5246], ["O", 0.0278, 0.8176, 0.6815], ["O", 0.3675, 0.2284, 0.712], ["Y", 0.0572, 0.9939, 0.9185], ["O", 0.1923, 0.3069, 0.4906], ["O", 0.3732, 0.847, 0.4632], ["O", 0.5793, 0.1686, 0.6422], ["Y", 0.8917, 0.2778, 0.672], ["Y", 0.5261, 0.2389, 0.8653], ["O", 0.3483, 0.531, 0.8002], ["O", 0.5772, 0.6921, 0.6551], ["O", 0.5359, 0.4186, 0.6513], ["Y", 0.1131, 0.4957, 0.5146], ["Y", 0.9419, 0.5203, 0.6021], ["O", 0.9413, 0.4073, 0.5423], ["Y", 0.047, 0.7635, 0.8477], ["O", 0.364, 0.8438, 0.9808], ["O", 0.4816, 0.4533, 0.7344], ["O", 0.37, 0.6341, 0.8988], ["Y", 0.5488, 0.2911, 0.7005], ["O", 0.1848, 0.1363, 0.883], ["O", 0.5537, 0.6953, 0.7902], ["O", 0.2999, 0.243, 0.622], ["O", 0.6503, 0.6159, 0.8768], ["O", 0.8384, 0.6329, 0.554], ["Y", 0.0863, 0.5347, 0.7655], ["Y", 0.0334, 0.0138, 0.667], ["Y", 0.3579, 0.0428, 0.736], ["Y", 0.3228, 0.3476, 0.7672], ["O", 0.8506, 0.3902, 0.4496], ["O", 0.1301, 0.6223, 0.8853], ["Y", 0.5758, 0.1454, 0.5247], ["Y", 0.7461, 0.2677, 0.793], ["O", 0.7217, 0.9237, 0.6683], ["Y", 0.2485, 0.8277, 0.6687], ["O", 0.5357, 0.9899, 0.4867]]}, "definitions": "The barrier for holes is the channel's valence edge less the insulator's, and that for electrons is the insulator's conduction edge less the channel's. By our own rule, the glass's valence edge passes over one filled level for every 20 anions, which in oxides usually puts it 0.2 to 0.7 eV under the highest, and with nitrogen can put it further. Its conduction edge passes over up to as many empty levels that are spread over fewer than ten atoms.", "run_times": ["r²SCAN and HSE06 on the channel's crystal in our DFT code (8 atoms): 44 s on 16 vCPUs (Intel Xeon).", "melt, quench and vibrations of the glass with PET-MAD, 6 runs (100 atoms): 794 to 1,457 s each on 4 vCPUs (AMD EPYC, Intel Xeon).", "r²SCAN relaxation of the glass in our DFT code, 6 runs (100 atoms): 71 to 793 s each on 16 vCPUs (AMD EPYC, Intel Xeon).", "levels of the glass in our DFT code, once with HSE06 and twice with dielectric-dependent PBE0, 6 runs (100 atoms): 268 to 374 s each on 16 vCPUs (AMD EPYC, Intel Xeon).", "melt and quench of the insulator on the channel with PET-MAD, 10 runs (224 atoms): 803 to 1,233 s each on 16 vCPUs (AMD EPYC, Intel Xeon).", "r²SCAN relaxation of the stack in our DFT code, 10 runs (224 atoms): 229 to 606 s each on 16 vCPUs (AMD EPYC, Intel Xeon)."]}